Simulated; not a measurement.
{"formula": "YbI2", "space_group": "P-3m1", "property": "orbital make-up of the electronic states", "method": {"name": "r²SCAN+rVV10, with Löwdin's projections of the states", "program": "our DFT code", "known_error": "In our tests on 61 crystals, our DFT code and VASP agreed within 0.05 eV on a centre and 1 point on a share nine times in ten, but another choice of orbitals often changes a share by 10 to 60% of itself, and typically moves a centre by 0.1 eV, or by 0.3 for an early metal's d and 0.7 for a metal's p."}, "notes": ["Our DFT code projects the states on free atoms' orbitals, made orthogonal by Löwdin's method, and our own script averages over energy, so counts and shares are approximate.", "A shell's centre is the mean energy of the middle 80% of its filled states, over all its element's atoms, and its marks are the means around their 10% and 90% points. Its count includes its share of the bonds, so a formally empty shell has one too.", "Energies are from the valence-band top, and states are counted down to −12 eV, or −17 for Yb 5d and I 5p. A shell may have gaps between its marks, so its centre is a mean and needn't be a level. Weight in a distant band can pull a mark far out, and the centre too.", "The shares of the highest filled and the lowest empty state are means over any states that are degenerate with them. Those within 0.3 eV can differ, since a flatter band nearby can outweigh that state.", "The rest of the states lies in shells that aren't named, such as most elements' outer s, or in no orbital, as between the atoms. Most metals' empty p shells aren't projected on, so their neighbours' counts and shares take in part of that weight.", "The d shell of Yb is wide enough to take in part of the neighbours' states, so its weight in the filled states can be too high.", "These states are calculated without spin–orbit coupling, which would split I 5p and Yb 4f, and could mix or swap the make-up of the band edges.", "The remaining notes are on the crystal's structure and ground state.", "r²SCAN binds trivalent Yb too weakly, by about 0.6 eV for each Yb atom beyond its usual error, and divalent YbCl₂ by 0.4, in our tests against measurement.", "r²SCAN puts ytterbium's filled 4f states too high, so the real gap may be much wider than r²SCAN's.", "The ground state's two gaps alone don't show whether spin–orbit coupling has inverted the bands.", "With spin–orbit coupling a gap in r²SCAN+rVV10 is usually too narrow, unless the bands are inverted, so it needn't be nearer the real one than the gap without."], "structure": {"cell": {"a": 4.402, "c": 6.983}, "sites": [["Yb", "1a", 0, 0, 0], ["I", "2d", "1/3", "2/3", 0.256]], "relaxed_in": "r²SCAN+rVV10", "starting_structure": "a calculated one from the Materials Project"}, "values": {"filled_shells": {"Yb 5d": {"electrons_per_atom": 1.5, "centre_eV": null, "lower_mark_eV": null, "upper_mark_eV": -3.8}, "Yb 4f": {"electrons_per_atom": 13.9, "centre_eV": -0.1, "lower_mark_eV": -0.1, "upper_mark_eV": 0.0}, "I 5p": {"electrons_per_atom": 5.2, "centre_eV": -4.45, "lower_mark_eV": -5.5, "upper_mark_eV": -3.7}}, "shares_within_0.3_eV_of_the_valence_band_top_percent": {"Yb 4f": 99}, "shares_within_0.3_eV_of_the_conduction_band_bottom_percent": {"Yb 5d": 80, "I 5p": 7, "Yb 4f": 1, "the rest": 12}, "shares_of_the_highest_filled_state_percent": {"Yb 4f": 97, "I 5p": 3}, "shares_of_the_lowest_empty_state_percent": {"Yb 5d": 83, "I 5p": 5, "the rest": 12}}, "ground_state": {"method": "r²SCAN+rVV10", "program": "our DFT code", "energy_above_hull_meV_per_atom": 0, "magnetic_order": "none"}, "notes_on_the_results": {"notes": ["Part of Yb 5d lies far down, among the s bands, which pull its lower mark down to −14.5 eV, and can pull its centre too, which comes out at −6.76 eV, so neither is given as a value."]}, "run_times": {"this_property": ["Our DFT code, r²SCAN+rVV10 single point with density of states (3 atoms, 320 k-points, 1,800-point k-mesh for the density of states): 20 s on 4 vCPUs (AMD EPYC)."]}}